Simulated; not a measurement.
{"formula": "Ba2InSbSe5", "space_group": "Cmc2_1", "property": "the gap and the moments in a hybrid functional", "method": {"name": "a hybrid functional, starting from the crystal as relaxed in r²SCAN+rVV10", "program": "dft", "settings": {"hybrid": "r2SCANh"}, "run_in": "r²SCANh", "as_run": ["The DFT code calculated the crystal as relaxed in r²SCAN+rVV10, with no atom moved, in r²SCANh, which has 10% exact exchange at every range, with the rest of exchange and correlation from r²SCAN."], "in_general": "Bands and any moments are made self-consistent in the hybrid from the ground state's magnetic order, with atoms held and without spin–orbit coupling. The less a crystal screens, the more exact exchange it needs. In our tests against 125 nonmagnetic solids' measured gaps, HSE06 was mostly nearer where PBE0 gave under 5 eV, which averaged 0.5 too wide. PBE0 was nearer above. Beyond 6.5 eV both fell short. The DFT code gives the levels and the moments, and our own scripts find the band edges among them."}, "notes": ["The DFT code calculated the crystal as relaxed in r²SCAN+rVV10, with no atom moved, in r²SCANh, which has 10% exact exchange at every range, with the rest of exchange and correlation from r²SCAN."], "structure": {"cell": {"a": 4.304, "b": 19.022, "c": 13.157}, "sites": [["Ba", "4a", 0, 0.1134, 0], ["Ba", "4a", 0, 0.1297, 0.3788], ["In", "4a", 0, 0.4393, 0.2418], ["Sb", "4a", 0, 0.218, 0.6658], ["Se", "4a", 0, 0.0439, 0.6306], ["Se", "4a", 0, 0.2836, 0.0252], ["Se", "4a", 0, 0.3104, 0.3213], ["Se", "4a", 0, 0.3545, 0.687], ["Se", "4a", 0, 0.4963, 0.9121]], "relaxed_in": "r²SCAN+rVV10", "starting_structure": "a measured one from the Crystallography Open Database"}, "values": {"band_gap_by_r²SCANh_in_eV": 1.59}, "notes_on_the_results": {"notes": ["Band gap (r²SCANh): 1.59 eV, indirect, from a point near k = (0.27, 0.95, 0.01) to Γ. The least direct gap is 2.12 eV, at Γ. r²SCAN+rVV10's own gap is 1.12 eV, and its least direct gap is 1.62 eV. Here k is in the reciprocal axes of the conventional cell."]}, "run_times": {"this_calculation": ["r²SCANh single point with band energies (18 atoms, 40 k-points, bands at 5 k-points): 96 s on 32 vCPUs (AMD EPYC)."]}}